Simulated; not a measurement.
{"formula": "CaBiCuS3", "space_group": "P2_1/m", "property": "band gap", "method": {"name": "HSE06, without phonons or spin–orbit coupling, but for the values that name the coupling", "program": "dft", "known_error": "In our tests on 56 compounds of Tl, Pb or Bi, HSE06 without spin–orbit coupling missed the measured gap by 0.5 eV on average, and was usually too wide."}, "notes": ["The change that spin–orbit coupling makes to the gap is from HSE06 made self-consistent with it.", "In our tests on 16 gaps under 4 eV, HSE06 with the coupling was 0.2 eV narrower than measured on average, and it can be 1 eV narrower in an ionic crystal.", "Coordinates of k are in the reciprocal axes of the conventional cell."], "values": {"band_gap_eV": 1.97, "gap_type": "direct", "valence_top_at": "zone-boundary point k = (0.5, 0, −0.5)", "conduction_bottom_at": "zone-boundary point k = (0.5, 0, −0.5)", "least_direct_gap_eV": 1.97, "band_gap_with_spin_orbit_eV": 1.22, "least_direct_gap_with_spin_orbit_eV": 1.22}, "structure": {"cell": {"a": 8.256, "b": 3.881, "c": 8.512, "beta": 101.06}, "sites": [["Ca", "2e", 0.1717, 0.25, 0.2329], ["Bi", "2e", 0.6644, 0.25, 0.1734], ["Cu", "2e", 0.0818, 0.25, 0.5799], ["S", "2e", 0.099, 0.25, 0.8647], ["S", "2e", 0.5873, 0.25, 0.8367], ["S", "2e", 0.789, 0.25, 0.5041]], "relaxed_in": "r²SCAN", "starting_structure": "a calculated one from the Alexandria database"}, "ground_state": {"method": "r²SCAN", "program": "dft", "energy_above_hull_meV_per_atom": 57, "band_gap_eV": 1.33, "band_gap_with_spin_orbit_eV": 0.6, "magnetic_order": "none"}, "notes_on_the_results": {"notes": ["The valence bands are as high at the zone-boundary point k = (0, 0, 0.5), to within 0.01 eV."]}, "run_times": {"this_property": ["HSE06 single point with band energies, 2 runs (12 atoms): 15 s (18 k-points, bands at 3 k-points) and 39 s (72 k-points, bands at 4 k-points) on 16 vCPUs (AMD EPYC).", "HSE06+SOC single point with band energies (12 atoms, 18 k-points, bands at 3 k-points): 95 s on 16 vCPUs (AMD EPYC).", "Together these used 40 vCPU-minutes."]}}